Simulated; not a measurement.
{"material": "amorphous SiO₂/largely crystalline HfO₂ with an oxide layer of 50% Ag and 50% Sn", "family": "dipole layers between amorphous silica and largely crystalline hafnia", "design": {"dopant": "Ag", "codopant": "Sn", "share": 50}, "added_cations_1e14_per_cm2": {"Ag": 3.63, "Sn": 3.63}, "method": "Learned potentials made this structure. NEP89 quenched the two films, and PET-MAD relaxed them, and then, with every mass set to 25 u, melted the middle of the stack at 5000 K, held it at 3200 K for 4.5 ps, cooled it to 1400 K in 9 ps and then to 100 K, and relaxed it. r²SCAN at 500 eV (PAW, Γ point, dipole correction) then relaxed it for up to 12 steps, towards 0.12 eV/Å. Atoms tagged 0 stayed where the potentials put them, and those tagged 2 moved as one body. The undoped stacks' and crystalline oxides' values were calculated beforehand in the DFT code, with the same PAW files. A threshold shift is the vacuum step of a blank, which is the same stack with a layer of HfO₂, less this stack's.", "check_against_measurements": "This method missed its check: for six elements, differences between mean shifts were 0.32 V off, where 0.25 was allowed and predicting no change gives 0.44. That supports a large change's direction, and not its size. The other quantities are unchecked. No measured shift was compared for Ag. No measured shift was compared for Sn.", "limits": "There is no silicon channel, gate metal or fixed charge, and the layer was put at the interface by hand. The potentials have no explicit long-range electrostatics. PET-MAD's energies favour large dipoles more than r²SCAN's do, so it probably exaggerates differences between layers. The slab's free faces can set its gap. The melt's height is fixed by an assumed volume for each oxide, which the added thickness mostly repeats.", "note": "This is one small glass. Its step scatters from glass to glass by 0.6 to 1.2 V, depending on the layer, so only the mean of many is a prediction. A state's shares are as the DFT code divides it among the atoms, and another division would give other shares.", "zero_of_the_shifts": "The blank only adds HfO₂ to HfO₂, which should shift nothing, yet its vacuum step lies 0.26 ± 0.05 V from that of the stack with no layer, for an unknown cause. So the zero of these shifts is unsure by about that much, and those from the blank were mostly more negative than the measured ones.", "threshold_shift_of_all_cells_V": {"mean": -0.548, "standard_error": 0.089, "cells": 108, "mean_from_the_stack_with_no_layer": -0.274}, "left_out_of_the_mean_because": "the gap was under 0.2 eV", "r2SCAN": {"vacuum_step_hafnia_less_silica_eV": -0.734, "slab_gap_eV": 0.14, "highest_filled_state_shares": {"O": 0.95, "Si": 0.0, "Hf": 0.04, "Sn": 0.0, "Ag": 0.01}, "lowest_empty_state_shares": {"O": 0.47, "Si": 0.0, "Hf": 0.03, "Sn": 0.15, "Ag": 0.35}, "threshold_shift_V": -0.369, "largest_force_left_eV_per_angstrom": 0.638, "dopants": {"Ag": {"effective_coordination_number": 3.02, "oxygen_bond_angstrom": 2.274, "share_of_its_oxygens_on_Si": 0.25, "share_of_its_oxygens_on_Hf": 0.67}, "Sn": {"effective_coordination_number": 4.57, "oxygen_bond_angstrom": 2.035, "share_of_its_oxygens_on_Si": 0.2, "share_of_its_oxygens_on_Hf": 0.8}}, "Si_O_Si_bridges": 42, "oxygens_on_one_Si": 12, "O_O_bonds": 0}, "structure_from_the_learned_potentials": {"cell_angstrom": [10.5, 10.5, 29.0], "elements": "O Si O Si O O Si Si O Si O Si O O O O Si O O O O Si Si O O O Si O O O O O Si O O O O Si O O O O Si O O Si Si Si O O O Si O O Si O O O O O O Si Si O O O O O Si Si Si Si O O O O O Hf O Hf O Hf O O O O Hf O O O Hf O O O Hf Hf O O O O O Hf O O O Hf O O O O O Hf Hf Hf Hf Hf Hf O O Hf O O O O Hf Hf O Hf O O Hf O Hf O O O O Hf Hf Hf O O O O O O Sn O O Sn Ag O O Ag Ag O O Ag O O Sn Sn", "tags": "110001111000001110101000011001101010100010010100000011001001111111111100121211121111221212211211111221221222122112122122212212122222111122121211111111111111111111", "positions_angstrom": [[2.43, 0.285, 13.265], [6.812, 2.118, 11.108], [5.775, 4.204, 5.499], [0.482, 7.724, 6.142], [7.397, 4.171, 7.509], [2.784, 3.864, 9.959], [5.594, 10.155, 10.784], [5.491, 8.555, 13.432], [6.602, 3.316, 12.136], [7.151, 4.893, 6.062], [1.87, 5.605, 8.377], [2.647, 4.184, 8.388], [4.549, 8.046, 6.4], [10.038, 4.964, 7.373], [6.966, 2.614, 9.584], [5.629, 6.268, 10.932], [6.585, 6.377, 9.656], [0.224, 9.252, 5.598], [7.66, 5.182, 9.807], [6.677, 8.81, 7.513], [5.463, 1.217, 11.153], [1.114, 0.074, 6.05], [10.056, 5.0, 5.742], [2.691, 8.866, 8.303], [0.391, 0.531, 7.418], [7.697, 3.084, 15.415], [2.728, 3.904, 11.574], [0.072, 7.45, 7.718], [1.223, 1.496, 5.269], [10.191, 5.865, 9.877], [0.421, 1.437, 11.931], [8.544, 4.627, 5.238], [2.822, 9.117, 9.918], [0.797, 4.043, 5.262], [2.927, 2.325, 11.928], [3.434, 2.932, 5.553], [6.886, 10.184, 9.803], [5.918, 7.465, 7.031], [4.088, 4.281, 7.652], [10.306, 6.548, 5.26], [5.021, 9.207, 14.821], [8.363, 1.619, 7.603], [0.286, 5.98, 8.398], [9.52, 3.535, 10.869], [2.669, 10.062, 6.104], [5.081, 5.905, 12.398], [9.507, 0.617, 8.226], [7.537, 9.067, 8.858], [5.611, 6.534, 8.323], [2.092, 7.518, 6.09], [8.942, 9.605, 8.33], [4.738, 3.371, 6.456], [8.22, 1.397, 11.593], [9.943, 1.242, 9.625], [7.131, 2.637, 7.993], [1.788, 3.089, 7.515], [8.769, 5.787, 12.095], [5.706, 2.26, 7.226], [6.842, 6.506, 6.094], [6.16, 5.386, 13.522], [4.435, 9.39, 10.024], [9.651, 1.935, 11.028], [4.688, 9.062, 18.839], [7.549, 7.699, 9.71], [4.523, 7.313, 12.994], [2.259, 7.891, 10.72], [5.869, 9.462, 12.191], [2.214, 0.061, 10.527], [2.018, 0.979, 11.842], [9.022, 5.076, 10.688], [1.808, 2.898, 5.878], [3.081, 8.616, 6.738], [3.428, 9.8, 18.245], [1.911, 8.99, 23.758], [4.718, 6.724, 16.091], [5.411, 8.988, 23.754], [8.411, 8.933, 17.969], [0.004, 1.211, 19.655], [7.163, 4.256, 17.847], [3.662, 2.59, 23.32], [5.227, 1.669, 14.506], [6.165, 2.564, 17.104], [6.599, 2.015, 19.099], [7.764, 6.638, 15.921], [3.664, 4.06, 21.929], [7.163, 4.059, 21.938], [8.507, 6.636, 13.851], [1.92, 6.547, 23.703], [8.842, 0.054, 20.062], [0.161, 4.063, 21.942], [7.161, 2.586, 23.325], [9.803, 3.316, 17.156], [4.333, 2.025, 17.609], [8.911, 6.546, 23.71], [2.67, 1.113, 18.123], [3.745, 5.731, 19.591], [1.37, 4.378, 12.309], [10.361, 0.596, 17.677], [1.722, 0.273, 19.957], [1.915, 3.739, 23.75], [7.165, 1.334, 21.739], [6.15, 7.956, 16.025], [3.67, 6.588, 21.744], [0.154, 1.337, 21.744], [1.813, 5.213, 20.071], [5.414, 5.177, 22.226], [0.159, 9.308, 21.944], [7.164, 6.586, 21.748], [4.338, 7.534, 19.18], [3.66, 9.308, 21.938], [8.909, 3.737, 23.758], [0.147, 4.339, 19.136], [0.881, 4.119, 14.225], [3.663, 7.839, 23.331], [3.619, 5.078, 15.974], [0.161, 7.842, 23.338], [8.911, 5.178, 22.234], [5.486, 4.842, 20.095], [5.413, 1.294, 23.69], [7.162, 7.838, 23.334], [3.66, 1.333, 21.738], [9.592, 5.1, 14.744], [7.164, 9.306, 21.94], [5.413, 6.544, 23.704], [8.716, 4.929, 16.606], [0.16, 2.59, 23.328], [9.27, 10.329, 15.361], [5.412, 10.422, 22.221], [0.163, 6.589, 21.752], [8.909, 8.989, 23.762], [1.91, 10.425, 22.227], [5.409, 3.736, 23.751], [7.279, 10.466, 18.806], [2.235, 0.774, 16.221], [9.262, 2.858, 19.765], [10.121, 5.726, 17.765], [1.91, 1.298, 23.695], [8.91, 10.426, 22.228], [7.344, 3.719, 19.803], [1.914, 5.179, 22.228], [0.033, 2.39, 14.6], [8.908, 1.295, 23.701], [1.32, 2.653, 18.872], [5.565, 9.957, 19.924], [3.306, 4.947, 17.848], [2.736, 3.35, 14.833], [10.063, 9.25, 16.876], [1.872, 5.649, 15.15], [7.506, 1.024, 17.03], [9.334, 1.704, 16.055], [10.382, 10.074, 13.462], [8.85, 5.202, 20.081], [5.3, 3.985, 15.78], [0.932, 7.786, 12.25], [0.784, 7.281, 15.92], [3.939, 4.764, 12.244], [10.02, 7.809, 13.786], [8.588, 7.266, 19.362], [5.892, 9.088, 17.684], [6.937, 7.975, 13.961], [3.273, 1.413, 14.716], [6.2, 3.402, 14.056]]}, "structure_after_r2SCAN": {"cell_angstrom": [10.5, 10.5, 29.0], "elements": "O Si O Si O O Si Si O Si O Si O O O O Si O O O O Si Si O O O Si O O O O O Si O O O O Si O O O O Si O O Si Si Si O O O Si O O Si O O O O O O Si Si O O O O O Si Si Si Si O O O O O Hf O Hf O Hf O O O O Hf O O O Hf O O O Hf Hf O O O O O Hf O O O Hf O O O O O Hf Hf Hf Hf Hf Hf O O Hf O O O O Hf Hf O Hf O O Hf O Hf O O O O Hf Hf Hf O O O O O O Sn O O Sn Ag O O Ag Ag O O Ag O O Sn Sn", "tags": "110001111000001110101000011001101010100010010100000011001001111111111100121211121111221212211211111221221222122112122122212212122222111122121211111111111111111111", "positions_angstrom": [[2.332, 0.256, 13.261], [6.745, 2.031, 11.065], [5.775, 4.204, 5.499], [0.482, 7.724, 6.142], [7.397, 4.171, 7.509], [2.791, 3.891, 9.976], [5.537, 10.074, 10.805], [5.462, 8.547, 13.441], [6.47, 3.242, 12.074], [7.151, 4.893, 6.062], [1.87, 5.605, 8.377], [2.647, 4.184, 8.388], [4.549, 8.046, 6.4], [10.038, 4.964, 7.373], [6.93, 2.584, 9.575], [5.547, 6.228, 10.877], [6.571, 6.372, 9.648], [0.224, 9.252, 5.598], [7.632, 5.171, 9.835], [6.677, 8.81, 7.513], [5.387, 1.144, 11.131], [1.114, 0.074, 6.05], [10.056, 5.0, 5.742], [2.691, 8.866, 8.303], [0.391, 0.531, 7.418], [7.329, 2.865, 15.3], [2.69, 3.87, 11.59], [0.072, 7.45, 7.718], [1.223, 1.496, 5.269], [10.187, 5.833, 9.871], [0.395, 1.496, 11.932], [8.544, 4.627, 5.238], [2.703, 9.101, 9.938], [0.797, 4.043, 5.262], [2.916, 2.3, 11.926], [3.434, 2.932, 5.553], [6.793, 10.145, 9.777], [5.918, 7.465, 7.031], [4.088, 4.281, 7.652], [10.306, 6.548, 5.26], [4.881, 9.134, 14.819], [8.363, 1.619, 7.603], [0.286, 5.98, 8.398], [9.441, 3.54, 10.953], [2.669, 10.062, 6.104], [5.056, 5.886, 12.36], [9.507, 0.617, 8.226], [7.537, 9.067, 8.858], [5.611, 6.534, 8.323], [2.092, 7.518, 6.09], [8.942, 9.605, 8.33], [4.738, 3.371, 6.456], [8.166, 1.363, 11.578], [9.911, 1.264, 9.628], [7.131, 2.637, 7.993], [1.788, 3.089, 7.515], [8.798, 5.883, 12.067], [5.706, 2.26, 7.226], [6.842, 6.506, 6.094], [6.21, 5.348, 13.416], [4.323, 9.258, 10.194], [9.601, 1.928, 11.042], [4.014, 8.776, 18.736], [7.536, 7.693, 9.716], [4.522, 7.295, 12.954], [1.993, 7.944, 10.728], [5.952, 9.433, 12.217], [2.166, 0.082, 10.511], [1.967, 0.987, 11.829], [9.008, 5.085, 10.686], [1.808, 2.898, 5.878], [3.081, 8.616, 6.738], [2.763, 9.463, 18.056], [1.27, 8.58, 23.575], [4.437, 6.585, 16.029], [4.77, 8.578, 23.571], [7.578, 8.561, 17.53], [-0.64, 0.799, 19.531], [6.624, 3.866, 17.668], [3.021, 2.18, 23.137], [5.021, 1.558, 14.575], [5.65, 2.237, 16.757], [5.778, 1.668, 18.803], [7.412, 6.364, 15.888], [3.023, 3.65, 21.746], [6.522, 3.648, 21.755], [8.28, 6.449, 13.868], [1.279, 6.137, 23.52], [8.209, -0.432, 19.797], [-0.48, 3.652, 21.759], [6.519, 2.176, 23.142], [9.363, 3.062, 17.103], [3.688, 1.565, 16.942], [8.269, 6.136, 23.527], [1.935, 0.724, 17.915], [3.146, 5.412, 19.461], [1.32, 4.326, 12.315], [9.936, 0.202, 17.488], [1.082, -0.14, 19.751], [1.274, 3.328, 23.567], [6.524, 0.923, 21.556], [5.898, 7.822, 16.064], [3.028, 6.178, 21.561], [-0.488, 0.926, 21.561], [1.219, 4.817, 19.864], [4.773, 4.767, 22.043], [-0.482, 8.898, 21.762], [6.523, 6.176, 21.565], [3.738, 7.234, 19.05], [3.019, 8.898, 21.755], [8.268, 3.327, 23.575], [-0.468, 3.946, 19.038], [0.578, 3.88, 14.136], [3.021, 7.429, 23.148], [3.26, 4.994, 15.848], [-0.48, 7.431, 23.155], [8.27, 4.768, 22.051], [4.866, 4.47, 19.904], [4.771, 0.884, 23.507], [6.52, 7.428, 23.151], [3.019, 0.923, 21.556], [9.203, 4.819, 14.687], [6.522, 8.895, 21.757], [4.772, 6.134, 23.521], [8.178, 4.608, 16.5], [-0.482, 2.18, 23.145], [8.891, 10.124, 15.087], [4.771, 10.012, 22.038], [-0.478, 6.179, 21.57], [8.268, 8.579, 23.579], [1.268, 10.015, 22.044], [4.768, 3.326, 23.568], [6.568, 10.244, 18.691], [1.55, 0.436, 15.963], [8.576, 2.412, 19.579], [9.628, 5.499, 17.69], [1.268, 0.888, 23.512], [8.268, 10.015, 22.045], [6.678, 3.318, 19.625], [1.273, 4.768, 22.045], [-0.363, 2.191, 14.534], [8.266, 0.885, 23.518], [0.714, 2.244, 18.78], [4.861, 9.684, 19.825], [2.907, 4.627, 17.667], [2.389, 3.153, 14.804], [9.336, 8.972, 16.659], [1.392, 5.429, 15.176], [7.124, 0.781, 16.906], [8.914, 1.48, 15.926], [10.801, 10.058, 13.982], [8.196, 4.783, 19.863], [4.954, 3.91, 15.555], [0.766, 7.763, 12.413], [0.063, 6.789, 16.11], [3.915, 4.711, 12.332], [9.981, 7.53, 14.15], [7.884, 6.968, 19.284], [5.229, 8.937, 17.619], [6.862, 7.931, 14.049], [3.063, 1.255, 14.962], [5.898, 3.312, 13.91]]}, "run_times": ["melt and quench of 2 cells with the learned potential PET-MAD, 64 runs (162 atoms): 2,588 to 4,811 s each on 4 vCPUs (AMD EPYC, Intel Xeon).", "r²SCAN relaxation, 127 runs (162 atoms): 123 to 1,212 s each on 16 vCPUs (AMD EPYC, Intel Xeon).", "HSE06 single point, 3 runs (162 atoms): 427 to 565 s each on 16 vCPUs (AMD EPYC)."]}